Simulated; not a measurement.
{"formula": "PtGaCrO6", "space_group": "P4_2nm", "property": "electric field gradients and quadrupole couplings", "method": {"name": "r²SCAN", "program": "dft", "known_error": "In our tests on 74 crystals, none a known magnet or with a U, 83 quadrupole couplings lay typically 10% from the measured ones, but small ones can be far off, and in four salts with nearly degenerate d orbitals Fe's Mössbauer splittings were mostly 1.6 to 3 times too large."}, "notes": ["The gradients are for atoms at rest. Vzz is the tensor's principal value of largest size. A coupling is the size of eQVzz/h, for the isotope's tabulated quadrupole moment Q (Stone, IAEA, INDC(NDS)-0833, 2021). A site's number counts its element's sites in the structure's order.", "Spin–orbit coupling is left out, which can move the gradients at and beside Pt. In our tests it moved some heavy elements' by next to nothing, and Bi's in Bi₂Se₃ by over half.", "The gradients are those of the magnetic state, whose order, uneven filling of the orbitals or slight distortion can give a site a gradient or an asymmetry that the structure's symmetry forbids. Where it makes a site's atoms differ, the largest is given. An NQR line leaves out the hyperfine field of that order, which would split it.", "The remaining notes are on the crystal's structure and ground state.", "Without a U, r²SCAN can turn an insulating oxide or halide with moments into a metal.", "r²SCAN can give a metal moments that are too large, or that the real one lacks, and can choose the wrong order."], "caution": "Some of these results are doubtful; see the notes after them.", "structure": {"cell": {"a": 4.47, "c": 9.033}, "sites": [["Pt", "2a", 0, 0, 0], ["Ga", "2a", 0, 0, 0.3331], ["Cr", "2a", 0, 0, 0.6648], ["O", "4c", 0.1914, 0.1914, 0.8257], ["O", "4c", 0.1909, 0.1909, 0.5034], ["O", "4c", 0.2016, 0.2016, 0.1682]], "relaxed_in": "r²SCAN", "starting_structure": "a calculated one from the Alexandria database"}, "values": {"sites": {"Pt": {"Vzz_1e21_V_per_m2": null}, "Ga": {"Vzz_1e21_V_per_m2": 2.49, "asymmetry": 0.53, "Vzz_axis": "at right angles to c", "isotope": "69Ga", "quadrupole_coupling_size_MHz": 10.3, "highest_NQR_line_MHz": 5.37}, "Cr": {"Vzz_1e21_V_per_m2": -6.45, "asymmetry": 0.58, "isotope": "53Cr", "quadrupole_coupling_size_MHz": 23.4, "highest_NQR_line_MHz": 12.3}, "O1": {"Vzz_1e21_V_per_m2": 8.75, "asymmetry": 0.91, "isotope": "17O", "quadrupole_coupling_size_MHz": 5.42, "highest_NQR_line_MHz": 1.45}, "O2": {"Vzz_1e21_V_per_m2": 8.81, "asymmetry": 0.49, "isotope": "17O", "quadrupole_coupling_size_MHz": 5.46, "highest_NQR_line_MHz": 1.57}, "O3": {"Vzz_1e21_V_per_m2": 8.86, "asymmetry": 0.82, "isotope": "17O", "quadrupole_coupling_size_MHz": 5.48, "highest_NQR_line_MHz": 1.49}}}, "ground_state": {"method": "r²SCAN", "program": "dft", "energy_above_hull_meV_per_atom": 37, "magnetic_order": "ferromagnetic"}, "notes_on_the_results": {"notes": ["In 10²¹ V/m², Vzz comes out as −7.49 (asymmetry 0.59) at Pt. That isn't given as a value, since it's what is left of large parts that cancel, on which our codes have disagreed.", "By Löwdin's projections, Ga's p orbital along the axis of Vzz holds 0.42 electrons, and the two across it 0.45 each on average. These counts move charge from anions to cations, so they compare only between sites with like neighbours, and to about 0.03 electron. In our tests an imbalance of under 0.2 electron followed the gradient poorly.", "At Cr, O1, O2 and O3, a coarser mesh of k-points may change the gradient by up to a quarter, or by 0.04 × 10²¹ V/m² where it is small.", "Where the asymmetry is near 1, Vzz's sign and axis say little.", "The remaining notes are on the crystal's structure and ground state.", "Spin–orbit coupling takes the ground state's density of states at the Fermi level from 0.08 to 0.10 per eV per atom."]}, "run_times": {"this_property": ["r²SCAN single point with electric field gradients, 2 runs (18 atoms, spin-polarised): 46 s (486 k-points) and 67 s (980 k-points) on 16 vCPUs (AMD EPYC).", "r²SCAN single point (18 atoms, 512 k-points, spin-polarised): 46 s on 16 vCPUs (AMD EPYC).", "Together these used 42 vCPU-minutes."]}}